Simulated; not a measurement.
{"series": "Ions by the loss of tBu from M(tBu)(OMe)3, in the gas", "what_changes": "the central atom, M", "about": "These values are gathered from the members' own records, and the series may have further members that aren't given here. A pair of members is compared in the methods that have both. The methods disagree on it if two put it in opposite orders, each by more than any stated margin, and it's otherwise too close to tell if one is within that margin. Signs are counted likewise. A percentage is null where the mean size is within the margin. Agreement between methods doesn't show that they're right.", "quantities": [{"quantity": "the threshold at 0 K of dissociative attachment, with the electron on what is lost, in eV", "methods_and_checks": ["A threshold is the least energy that an electron has to bring for the parts at rest, with no barrier or resonance calculated, and a negative one means that the step gives out energy. Single points in PySCF, in a triple-zeta basis with diffuse functions (quadruple zeta for CCSD(T)), on ωB97X-D3(BJ) structures, with a shared spin–orbit shift and, unless the value is vertical, zero-point energy. A member may never have been made. Each ion has the lowest form that any start reached. Other isomers weren't searched for, and may lie lower. Thresholds of attachment aren't checked against measurements."], "members": [{"member": "e⁻ + Ti(tBu)(OMe)3 → Ti(OMe)3 + tBu⁻", "ωB97M-V": 2.11, "PBE0-D3(BJ)": 2.18, "r²SCAN-D4": 2.26, "B2GP-PLYP-D3(BJ)": 2.35}, {"member": "e⁻ + Zr(tBu)(OMe)3 → Zr(OMe)3 + tBu⁻", "ωB97M-V": 2.74, "PBE0-D3(BJ)": 2.7, "r²SCAN-D4": 2.56, "B2GP-PLYP-D3(BJ)": 2.81}, {"member": "e⁻ + Hf(tBu)(OMe)3 → Hf(OMe)3 + tBu⁻", "ωB97M-V": 3.08, "PBE0-D3(BJ)": 2.98, "r²SCAN-D4": 2.84, "B2GP-PLYP-D3(BJ)": 3.1}], "agreement": {"margin": 0.05, "all methods": {"on_each_member's_sign": {"agree": 3, "disagree": 0}, "on_each_pair's_order": {"agree": 3, "disagree": 0}}, "PBE0-D3(BJ) against ωB97M-V": {"on_each_member's_sign": {"agree": 3, "disagree": 0}, "on_each_pair's_order": {"agree": 3, "disagree": 0}, "mean_difference": -0.0233, "mean_absolute_difference_as_percent_of_the_mean_size": 2.6, "mean_absolute_difference_in_changes_between_members_as_percent_of_their_mean_size": 17.5}, "r²SCAN-D4 against ωB97M-V": {"on_each_member's_sign": {"agree": 3, "disagree": 0}, "on_each_pair's_order": {"agree": 3, "disagree": 0}, "mean_difference": -0.09, "mean_absolute_difference_as_percent_of_the_mean_size": 7.2, "mean_absolute_difference_in_changes_between_members_as_percent_of_their_mean_size": 40.2}, "B2GP-PLYP-D3(BJ) against ωB97M-V": {"on_each_member's_sign": {"agree": 3, "disagree": 0}, "on_each_pair's_order": {"agree": 3, "disagree": 0}, "mean_difference": 0.11, "mean_absolute_difference_as_percent_of_the_mean_size": 4.2, "mean_absolute_difference_in_changes_between_members_as_percent_of_their_mean_size": 22.7}}}, {"quantity": "the threshold at 0 K of dissociative ionisation, in eV", "methods_and_checks": ["A threshold is the least energy that an electron has to bring for the parts at rest, with no barrier or resonance calculated, and a negative one means that the step gives out energy. Single points in PySCF, in a triple-zeta basis with diffuse functions (quadruple zeta for CCSD(T)), on ωB97X-D3(BJ) structures, with a shared spin–orbit shift and, unless the value is vertical, zero-point energy. A member may never have been made. Each ion has the lowest form that any start reached. Other isomers weren't searched for, and may lie lower. The check that follows covers only the members that are marked as within it. On 16 measured thresholds of dissociative ionisation (of halomethanes, three hydrides and three carbonyls), ωB97M-V is off by a mean of 0.25 eV (2.1%), which passes the limit of 3% that was set beforehand, as do its trends."], "members": [{"member": "e⁻ + Ti(tBu)(OMe)3 → Ti(OMe)3⁺ + tBu + 2 e⁻", "ωB97M-V": 8.74, "PBE0-D3(BJ)": 8.56, "r²SCAN-D4": 8.44, "B2GP-PLYP-D3(BJ)": 8.63}, {"member": "e⁻ + Zr(tBu)(OMe)3 → Zr(OMe)3⁺ + tBu + 2 e⁻", "ωB97M-V": 8.48, "PBE0-D3(BJ)": 8.33, "r²SCAN-D4": 8.19, "B2GP-PLYP-D3(BJ)": 8.48}, {"member": "e⁻ + Hf(tBu)(OMe)3 → Hf(OMe)3⁺ + tBu + 2 e⁻", "ωB97M-V": 8.88, "PBE0-D3(BJ)": 8.7, "r²SCAN-D4": 8.6, "B2GP-PLYP-D3(BJ)": 8.85}], "agreement": {"margin": 0.05, "all methods": {"on_each_member's_sign": {"agree": 3, "disagree": 0}, "on_each_pair's_order": {"agree": 3, "disagree": 0}}, "PBE0-D3(BJ) against ωB97M-V": {"on_each_member's_sign": {"agree": 3, "disagree": 0}, "on_each_pair's_order": {"agree": 3, "disagree": 0}, "mean_difference": -0.17, "mean_absolute_difference_as_percent_of_the_mean_size": 2.0, "mean_absolute_difference_in_changes_between_members_as_percent_of_their_mean_size": 7.5}, "r²SCAN-D4 against ωB97M-V": {"on_each_member's_sign": {"agree": 3, "disagree": 0}, "on_each_pair's_order": {"agree": 3, "disagree": 0}, "mean_difference": -0.29, "mean_absolute_difference_as_percent_of_the_mean_size": 3.3, "mean_absolute_difference_in_changes_between_members_as_percent_of_their_mean_size": 5.0}, "B2GP-PLYP-D3(BJ) against ωB97M-V": {"on_each_member's_sign": {"agree": 3, "disagree": 0}, "on_each_pair's_order": {"agree": 3, "disagree": 0}, "mean_difference": -0.0467, "mean_absolute_difference_as_percent_of_the_mean_size": 0.5, "mean_absolute_difference_in_changes_between_members_as_percent_of_their_mean_size": 27.5}}}, {"quantity": "the threshold at 0 K of dissociative attachment, with the electron on what remains, in eV", "methods_and_checks": ["A threshold is the least energy that an electron has to bring for the parts at rest, with no barrier or resonance calculated, and a negative one means that the step gives out energy. Single points in PySCF, in a triple-zeta basis with diffuse functions (quadruple zeta for CCSD(T)), on ωB97X-D3(BJ) structures, with a shared spin–orbit shift and, unless the value is vertical, zero-point energy. A member may never have been made. Each ion has the lowest form that any start reached. Other isomers weren't searched for, and may lie lower. Thresholds of attachment aren't checked against measurements."], "members": [{"member": "e⁻ + Ti(tBu)(OMe)3 → Ti(OMe)3⁻ + tBu", "ωB97M-V": 1.91, "PBE0-D3(BJ)": 2.02, "r²SCAN-D4": 2.08, "B2GP-PLYP-D3(BJ)": 2.24}, {"member": "e⁻ + Zr(tBu)(OMe)3 → Zr(OMe)3⁻ + tBu", "ωB97M-V": 2.35, "PBE0-D3(BJ)": 2.25, "r²SCAN-D4": 2.16, "B2GP-PLYP-D3(BJ)": 2.36}, {"member": "e⁻ + Hf(tBu)(OMe)3 → Hf(OMe)3⁻ + tBu", "ωB97M-V": 2.61, "PBE0-D3(BJ)": 2.45, "r²SCAN-D4": 2.39, "B2GP-PLYP-D3(BJ)": 2.59}], "agreement": {"margin": 0.05, "all methods": {"on_each_member's_sign": {"agree": 3, "disagree": 0}, "on_each_pair's_order": {"agree": 3, "disagree": 0}}, "PBE0-D3(BJ) against ωB97M-V": {"on_each_member's_sign": {"agree": 3, "disagree": 0}, "on_each_pair's_order": {"agree": 3, "disagree": 0}, "mean_difference": -0.05, "mean_absolute_difference_as_percent_of_the_mean_size": 5.4, "mean_absolute_difference_in_changes_between_members_as_percent_of_their_mean_size": 38.6}, "r²SCAN-D4 against ωB97M-V": {"on_each_member's_sign": {"agree": 3, "disagree": 0}, "on_each_pair's_order": {"agree": 3, "disagree": 0}, "mean_difference": -0.08, "mean_absolute_difference_as_percent_of_the_mean_size": 8.4, "mean_absolute_difference_in_changes_between_members_as_percent_of_their_mean_size": 55.7}, "B2GP-PLYP-D3(BJ) against ωB97M-V": {"on_each_member's_sign": {"agree": 3, "disagree": 0}, "on_each_pair's_order": {"agree": 3, "disagree": 0}, "mean_difference": 0.107, "mean_absolute_difference_as_percent_of_the_mean_size": 5.2, "mean_absolute_difference_in_changes_between_members_as_percent_of_their_mean_size": 50.0}}}]}